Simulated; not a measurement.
{"formula": "Hf3PdN", "space_group": "Cmcm", "property": "plasma frequency and Fermi velocity", "method": {"name": "r²SCAN", "program": "The DFT code and BoltzTraP2 26.3.1", "known_error": "In our tests on 28 metals, its plasma frequencies missed the measured ones by 13% in the median and were mostly too high, most of all in the magnets Fe and FeSn, at 1.7 and 2.6 times the measured."}, "notes": ["BoltzTraP2 interpolated the bands from 238 irreducible k-points. The sums over the Fermi surface are at 300 K, without spin–orbit coupling. The plasma frequency is Drude's, unscreened. All electrons are taken to have one mean free path λ, which isn't calculated. Correlations that make electrons heavier are left out."], "structure": {"cell": {"a": 3.289, "b": 11.321, "c": 8.827}, "sites": [["Hf", "4c", 0, 0.053, 0.25], ["Hf", "8f", 0, 0.3713, 0.0551], ["Pd", "4c", 0, 0.7501, 0.25], ["N", "4a", 0, 0, 0]], "relaxed_in": "r²SCAN", "starting_structure": "a calculated one, made by putting other elements into a structure from the Materials Project or the Crystallography Open Database and relaxing it with the learned potential PET-OMat"}, "values": {"plasma_frequency_eV": 3.31, "rms_fermi_velocity_1e5_m_per_s": 3.98, "resistivity_times_mean_free_path_1e-16_ohm_m2": 18.6, "lowest_plasma_frequency_eV": 2.83, "highest_plasma_frequency_eV": 3.76, "resistivity_times_mean_free_path_along_best_axis_1e-16_ohm_m2": 15.4, "resistivity_times_mean_free_path_along_worst_axis_1e-16_ohm_m2": 24.8}, "ground_state": {"method": "r²SCAN", "program": "dft", "energy_above_hull_meV_per_atom": 0, "magnetic_order": "none"}, "notes_on_the_results": {"notes": ["The plasma frequency is 3.76 eV along a, 3.28 along b and 2.83 along c, with a root mean square of 3.31. On their own k-mesh, these sums have 0.43 states per eV and atom at the Fermi level.", "The resistivity times λ is 15.4 × 10⁻¹⁶ Ω m² along a, 18.0 along b and 24.8 along c, with a harmonic mean of 18.6."]}, "run_times": {"this_property": ["r²SCAN single point with band energies, 3 runs (10 atoms, 288 k-points): from 12 s (bands at 88 k-points) to 21 s (bands at 320 k-points) on 16 vCPUs (AMD EPYC), summing to 50 s.", "BoltzTraP2, band interpolation and Boltzmann transport, 2 runs (10 atoms, 7 bands): 4 s (88 irreducible k-points) and 4 s (238 irreducible k-points) on 4 vCPUs (AMD EPYC).", "Together these used 14 vCPU-minutes."]}}